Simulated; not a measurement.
{"capacitor": "A film of wurtzite Al₀.₆₇Sc₀.₃₃N (0001), 8 cation planes thick, at the polar bulk's lattice, between Mo(110) electrodes, with 1/3 N removed for each outermost cation at the top face", "model": "It's a periodic stack at 0 K, which starts as one domain with abrupt, coherent interfaces, though the search may move their outermost anions. One slab of the electrode joins the film's top to the next image's bottom, which shorts the capacitor. The cell's area is 82.9 Å², each plane has 9 of the film's cations, and the electrodes are strained onto it. The alloy is one ordered arrangement, with the same composition in every layer, and its rarer cations in zigzag chains of neighbours across the film, so its gap can differ from a random alloy's. Unless a change is named, the film starts stoichiometric, in whole bilayers. Polarisation is counted from the flat, layered form's, so it points to the metal-polar face.", "method": "Plane-wave PAW DFT in VASP 6.6.1 at 520 eV, with 3 irreducible k-points, Gaussian smearing of 0.15 eV and no spin. For each face the learned potential PET-MAD proposed structures, from a basin-hopping search of the registry and the outermost atoms' places, at one orientation of the electrode. Where it found several low ones, they were ranked by three DFT steps each, in a film of 6 cation planes whose middle was held as in the bulk. The whole stack's atoms and its third cell vector were then relaxed in r²SCAN+rVV10, with PET-MAD proposing the steps. Every other method is a single point on that structure. A barrier is the distance from the Fermi level to the film's band edge, extrapolated to its outermost cations along the straight line of the electrostatic potential at its middle's atoms, whose slope is the field. In a polar (001) fluorite that line is fitted with a tail from each face, which falls to 31% a plane, so its field is the one that the middle would have without the faces' distortions. r²SCAN+rVV10's edges are those of a crystal that repeats the film's middle, on a Γ-centred mesh and without spin–orbit coupling. Each other method's edges are those, moved by its difference from r²SCAN+rVV10 in the bulk. r²SCAN+rVV10, PBEsol, LDA and RPBE, whose gaps are too small, are each self-consistent in the whole stack, as is TASK, whose gap is wider. The values with HSE06's edges keep r²SCAN+rVV10's potential and Fermi level in the stack. The polarisation is the Berry phase of the crystal that repeats the middle, and the displacement field adds the electrons' response to the film's field, by PBEsol's optical permittivity. A layer's offset is null where it lacks a fifth or more of the bulk's anions. A contact is a pair within 1.2 times the sum of its covalent radii, and isn't a bond where anions lie between two metals.", "known_errors": "These ideal interfaces miss our marks against measured ones, which are rough, oxidised and full of defects. Our 52 barriers with HSE06's edges are a mean of 0.6 eV (28%) off, counting three that we couldn't calculate as wholly wrong, and their changes between electrodes 0.47 eV (94%), with 71% of signs right. In GaN the Fermi level always came out too near the valence band, by up to 1.2 eV. In our own tests, HSE06 in the whole stack differed from its edges alone by a mean of 0.15 eV, and by up to 0.7 (25%). An electrode twice as thick moved two stacks' barriers by up to 0.07 eV (3%), and Quantum ESPRESSO matched VASP's PBEsol barriers to a mean of 0.01 eV (under 1%). The barriers' changes on switching also miss our mark. Eight are a mean of 0.7 eV (130%) from measured ones, which is worse than guessing no change. SrRuO₃'s screening length on BaTiO₃ is 2.1 and 3.4 times two measured ones. An electrode twice as thick moved two stacks' changes by 0.05 eV (14 and 10%). The four built-in voltages that we checked against measurements were a mean of 1.3 V (about 190%) off, and two had the wrong sign. These energies have no measured values to be checked against. Faces of nearly the same energy can have very different barriers, and the search can miss a lower one. Between HfO₂, Hf₀.₅Zr₀.₅O₂ and ZrO₂ on one electrode, beyond the usual shift between those films, 30% of the barriers differed by over 0.25 eV (14% of their mean), and the worst by 2.5 eV, which can reverse the change on switching. So such a difference may come from the face that was found, and not from the film or electrode.", "the_film's_bulk": {"lattice": "stress-free", "atoms_in_its_cell": 12, "that_cell's_r²SCAN+rVV10_edges_A": [5.636, 5.657, 4.96], "angles_deg": [90.0, 90.0, 119.9], "gaps_eV": {"r²SCAN+rVV10": 3.28, "PBEsol": 2.8, "LDA": 2.75, "RPBE": 2.94, "TASK": 3.93, "HSE06": 4.2}, "the_polar_phase's_r²SCAN+rVV10_polarisation_across_the_film_uC_per_cm2": 106.3, "its_PBEsol_optical_permittivity": 5.7}, "the_electrodes": {"crystal": "bcc Mo", "face": "Mo(110)", "r²SCAN+rVV10_bulk_a_b_c_A": [3.14, 3.14, 3.14], "principal_strains_to_fit_the_film_percent": [3.6, -4.3], "atomic_planes": 5, "atoms_in_its_first_plane": {"Mo": 12}}, "on_switching": {"about": "Each polarity has its own lowest interfaces, so these include any change in their bonding or registry, which a real electrode may not follow. The effective screening length is ε₀ times the barrier's change over the displacement field's, and is negative where that bonding outweighs the imperfect screening.", "the_bottom_electrode": {"electron_barrier_with_the_polarisation_pointing_away_less_towards_it_eV": {"the_methods_agree_in_sign": "yes", "PBEsol_on_a_finer_k-mesh": -0.36}}, "the_top_electrode": {"electron_barrier_with_the_polarisation_pointing_away_less_towards_it_eV": {"the_methods_agree_in_sign": "yes"}}, "built-in_voltage_as_the_top's_electron_barrier_less_the_bottom's_interpolated_to_no_displacement_field_V": {"the_methods_agree_in_sign": "yes"}, "mean_of_the_two_electron_barriers_upwards_less_downwards_eV": {"r²SCAN+rVV10": -0.09, "PBEsol": -0.09, "LDA": -0.09, "RPBE": -0.1, "TASK": -0.09, "the_methods_agree_in_sign": "yes"}, "energy_polarised_upwards_less_downwards_J_per_m2": {"r²SCAN+rVV10": 0.44, "PBEsol": 0.38, "LDA": 0.37, "RPBE": 0.44, "the_methods_agree_in_sign": "yes", "PBEsol_on_a_finer_k-mesh": 0.4}, "r²SCAN+rVV10_voltage_on_the_top_electrode_that_would_make_both_equally_stable_to_first_order_V": -0.2}, "what_the_change_does": {"about": "These are against the same capacitor with no change. The changed face was searched afresh, so they include any change in its reconstruction or registry, which can outweigh a small change's own effect. The N goes to N₂ at 0 K, with no zero-point energy or correction of the molecule's binding.", "without_the_change": "It stays polar, with 103% of the bulk's polarisation across its middle.", "polarised_upwards": {"outcome": "It stays polar, with 101% of the bulk's polarisation across its middle.", "shift_of_the_top's_electron_barrier_eV": {"r²SCAN+rVV10": -0.4, "PBEsol": -0.37, "LDA": -0.37, "RPBE": -0.37, "TASK": -0.45, "the_methods_agree_in_sign": "yes"}, "energy_of_the_change_eV_for_each_atom_removed": {"r²SCAN+rVV10": 3.09, "PBEsol": 2.67, "LDA": 3.08, "RPBE": 2.22, "the_methods_agree_in_sign": "yes", "PBEsol_on_a_finer_k-mesh": 2.67}}, "polarised_downwards": {"outcome": "It stays polar, with 103% of the bulk's polarisation across its middle.", "shift_of_the_top's_electron_barrier_eV": {"r²SCAN+rVV10": -0.22, "PBEsol": -0.2, "LDA": -0.21, "RPBE": -0.2, "TASK": -0.27, "the_methods_agree_in_sign": "yes"}, "energy_of_the_change_eV_for_each_atom_removed": {"r²SCAN+rVV10": 2.32, "PBEsol": 2.02, "LDA": 2.44, "RPBE": 1.46, "the_methods_agree_in_sign": "yes", "PBEsol_on_a_finer_k-mesh": 1.98}}}, "polarised_upwards": {"outcome": "It stays polar, with 101% of the bulk's polarisation across its middle.", "between_the_outermost_cation_planes_A": 17.45, "barriers_at_the_bottom_and_top_eV": {"HSE06's edges on r²SCAN+rVV10's line-up": {"for_electrons": [1.42, 1.36], "for_holes": [2.81, 2.86]}, "r²SCAN+rVV10": {"for_electrons": [1.08, 1.02], "for_holes": [2.23, 2.29]}, "PBEsol": {"for_electrons": [0.84, 0.79], "for_holes": [1.98, 2.03]}, "LDA": {"for_electrons": [0.81, 0.74], "for_holes": [1.96, 2.03]}, "RPBE": {"for_electrons": [0.94, 0.9], "for_holes": [2.03, 2.07]}, "TASK": {"for_electrons": [1.41, 1.33], "for_holes": [2.54, 2.62]}, "PBEsol_on_a_finer_k-mesh": {"for_electrons": [0.84, 0.78], "for_holes": [1.98, 2.04]}}, "r²SCAN+rVV10_in_the_middle": {"upward_polarisation_of_its_structure_at_no_field_uC_per_cm2": 107.1, "upward_displacement_field_uC_per_cm2": 107.0, "strain_across_the_film_percent": 0.1}, "r²SCAN+rVV10_cation_planes_from_the_bottom": {"height_A": [0.0, 2.47, 4.95, 7.44, 9.92, 12.41, 14.9, 17.45], "cations'_offset_above_their_layer's_anions_A": [0.53, 0.5, 0.51, 0.51, 0.51, 0.51, 0.51, null], "that_offset_in_the_bulk_A": [0.5, 0.5, 0.5, 0.5, 0.5, 0.5, 0.5, 0.5], "states_at_the_Fermi_level_per_eV_and_cation": [0.042, 0.0047, 0.00062, 0.00014, 0.00044, 0.0036, 0.022, 0.088], "cations'_mean_Bader_charge_e": [2.18, 2.23, 2.22, 2.22, 2.22, 2.22, 2.1, 1.48]}, "r²SCAN+rVV10_interfaces": {"bottom": {"outermost_cations_to_the_electrode's_first_plane_A": 2.55, "that_plane's_buckling_A": 0.28, "outermost_non-metals'_heights_beyond_those_cations_A": {"N": [0.17, 0.2, 0.3, 0.44, 0.65, 0.67, 0.68, 0.83, 0.86]}, "contacts_from_the_film_to_the_electrode": [{"pair": "N–Mo", "per_nm2": 19.3, "shortest_and_mean_A": [2.07, 2.33]}, {"pair": "Al–Mo", "per_nm2": 13.3, "shortest_and_mean_A": [2.66, 2.92]}, {"pair": "Sc–Mo", "per_nm2": 15.7, "shortest_and_mean_A": [2.74, 3.28]}], "Bader_charge_of_the_electrode's_nearer_half_e_per_nm2": 3.26, "outermost_non-metals'_mean_Bader_charges_e": {"N": -2.01}, "search": "PET-MAD relaxed 192 structures, and DFT tried 4. In J/m² over the chosen one they had 0.00, 0.31, 0.23, 0.30 in r²SCAN+rVV10, roughly, and 0.00, 0.25, 0.29, 0.30 on PET-MAD."}, "top": {"outermost_cations_to_the_electrode's_first_plane_A": 2.43, "that_plane's_buckling_A": 0.41, "outermost_non-metals'_heights_beyond_those_cations_A": {"N": [-0.69, -0.68, -0.65, -0.62, -0.6, -0.33]}, "contacts_from_the_film_to_the_electrode": [{"pair": "N–Mo", "per_nm2": 1.2, "shortest_and_mean_A": [2.56, 2.56]}, {"pair": "Al–Mo", "per_nm2": 21.7, "shortest_and_mean_A": [2.63, 2.89]}, {"pair": "Sc–Mo", "per_nm2": 18.1, "shortest_and_mean_A": [2.73, 3.43]}], "Bader_charge_of_the_electrode's_nearer_half_e_per_nm2": -3.66, "outermost_non-metals'_mean_Bader_charges_e": {"N": -2.21}, "search": "PET-MAD relaxed 192 structures, and DFT tried 4. In J/m² over the chosen one they had 0.00, 0.07, 0.09, 0.15 in r²SCAN+rVV10, roughly, and 0.00, 0.08, 0.12, 0.16 on PET-MAD."}}, "r²SCAN+rVV10_structure": {"formula": "Sc24N69Al48Mo60", "cell_A": [[5.636, 0.0, 0.0], [-2.818, 14.715, 0.0], [2.772, 6.959, 31.287]], "only_these_atoms_are_printed": "those from 0.7 Å inside the outermost cations' planes to 3.7 Å outside", "atoms_x_y_z_A": "Mo -0.52 10.33 -2.71; Mo 4.45 0.41 -2.66; Mo 1.83 7.61 -2.64; Mo 3.88 5.17 -2.59; Mo 0.73 12.57 -2.57; Mo 0.07 2.67 -2.54; Mo 0.80 5.28 -2.52; Mo 1.69 0.12 -2.52; Mo -1.10 7.84 -2.51; Mo 2.71 2.80 -2.50; Mo -2.29 12.56 -2.44; Mo 2.31 9.93 -2.42; N -0.90 11.62 -0.86; N 4.41 1.85 -0.83; N 1.90 12.92 -0.68; N 1.55 2.99 -0.67; N 1.70 6.64 -0.65; N -1.02 7.98 -0.44; N -0.92 4.92 -0.30; N 2.13 9.82 -0.20; N -0.83 14.67 -0.17; Sc 0.03 9.75 -0.09; Sc 5.56 0.06 -0.07; Sc 2.62 4.83 -0.04; Al 0.08 13.04 0.00; Al 2.71 1.63 0.01; Al 2.94 11.48 0.03; Al 2.83 8.07 0.04; Al -0.17 3.24 0.05; Al -0.04 6.53 0.07; N 0.15 12.86 16.76; N 0.04 3.06 16.77; N 2.82 1.80 16.80; N 2.60 14.71 16.83; N 3.03 11.63 16.85; N -0.05 9.72 17.12; Sc -0.93 14.63 17.32; Sc -0.58 4.94 17.35; Al 4.60 1.62 17.38; Sc 2.10 9.84 17.38; Al 1.90 13.06 17.42; Al -0.83 11.46 17.50; Al -0.06 7.82 17.54; Al 2.58 6.49 17.57; Al 1.71 3.11 17.63; Mo -0.27 9.74 19.67; Mo 1.76 14.64 19.82; Mo 3.48 4.83 19.83; Mo -1.25 7.23 19.83; Mo 1.58 7.34 19.85; Mo -2.15 12.18 19.89; Mo 0.80 4.82 19.89; Mo 0.70 12.24 19.90; Mo -0.15 2.41 19.91; Mo 2.72 2.26 19.92; Mo 2.61 9.72 20.06; Mo -1.12 14.59 20.08"}}, "polarised_downwards": {"outcome": "It stays polar, with 103% of the bulk's polarisation across its middle.", "between_the_outermost_cation_planes_A": 17.47, "barriers_at_the_bottom_and_top_eV": {"HSE06's edges on r²SCAN+rVV10's line-up": {"for_electrons": [1.79, 1.18], "for_holes": [2.46, 3.08]}, "r²SCAN+rVV10": {"for_electrons": [1.45, 0.84], "for_holes": [1.89, 2.5]}, "PBEsol": {"for_electrons": [1.2, 0.62], "for_holes": [1.65, 2.23]}, "LDA": {"for_electrons": [1.15, 0.58], "for_holes": [1.66, 2.22]}, "RPBE": {"for_electrons": [1.31, 0.72], "for_holes": [1.69, 2.28]}, "TASK": {"for_electrons": [1.82, 1.12], "for_holes": [2.16, 2.87]}, "PBEsol_on_a_finer_k-mesh": {"for_electrons": [1.2, 0.62], "for_holes": [1.65, 2.23]}}, "upward_field_in_the_film_MV_per_cm": {"r²SCAN+rVV10": -3.5, "PBEsol": -3.3, "LDA": -3.2, "RPBE": -3.3, "TASK": -4.0}, "r²SCAN+rVV10_in_the_middle": {"upward_polarisation_of_its_structure_at_no_field_uC_per_cm2": -109.7, "upward_displacement_field_uC_per_cm2": -111.5, "strain_across_the_film_percent": 0.4}, "r²SCAN+rVV10_cation_planes_from_the_bottom": {"height_A": [0.0, 2.52, 5.01, 7.5, 9.99, 12.48, 14.97, 17.47], "cations'_offset_above_their_layer's_anions_A": [-0.55, -0.52, -0.52, -0.52, -0.52, -0.52, -0.52, null], "that_offset_in_the_bulk_A": [-0.5, -0.5, -0.5, -0.5, -0.5, -0.5, -0.5, -0.5], "states_at_the_Fermi_level_per_eV_and_cation": [0.052, 0.011, 0.0013, 0.00025, 0.00016, 0.00098, 0.007, 0.067], "cations'_mean_Bader_charge_e": [2.03, 2.22, 2.22, 2.22, 2.22, 2.22, 2.22, 1.81]}, "r²SCAN+rVV10_interfaces": {"bottom": {"outermost_cations_to_the_electrode's_first_plane_A": 2.59, "that_plane's_buckling_A": 0.42, "outermost_non-metals'_heights_beyond_those_cations_A": {"N": [-0.63, -0.62, -0.62, -0.6, -0.58, -0.58, -0.55, -0.48, -0.34]}, "contacts_from_the_film_to_the_electrode": [{"pair": "N–Mo", "per_nm2": 1.2, "shortest_and_mean_A": [2.67, 2.67]}, {"pair": "Al–Mo", "per_nm2": 15.7, "shortest_and_mean_A": [2.76, 2.94]}, {"pair": "Sc–Mo", "per_nm2": 15.7, "shortest_and_mean_A": [2.78, 3.43]}], "Bader_charge_of_the_electrode's_nearer_half_e_per_nm2": -3.25, "outermost_non-metals'_mean_Bader_charges_e": {"N": -2.21}, "search": "PET-MAD relaxed 192 structures, and DFT tried 4. In J/m² over the chosen one they had 0.00, 0.04, 0.25, 0.27 in r²SCAN+rVV10, roughly, and 0.00, 0.20, 0.25, 0.26 on PET-MAD."}, "top": {"outermost_cations_to_the_electrode's_first_plane_A": 2.41, "that_plane's_buckling_A": 0.57, "outermost_non-metals'_heights_beyond_those_cations_A": {"N": [0.06, 0.33, 0.35, 0.51, 0.74, 0.75]}, "contacts_from_the_film_to_the_electrode": [{"pair": "N–Mo", "per_nm2": 14.5, "shortest_and_mean_A": [2.1, 2.33]}, {"pair": "Al–Mo", "per_nm2": 18.1, "shortest_and_mean_A": [2.62, 2.83]}, {"pair": "Sc–Mo", "per_nm2": 18.1, "shortest_and_mean_A": [2.62, 3.29]}], "Bader_charge_of_the_electrode's_nearer_half_e_per_nm2": 0.29, "outermost_non-metals'_mean_Bader_charges_e": {"N": -2.0}, "search": "PET-MAD relaxed 192 structures, and DFT tried 4. In J/m² over the chosen one they had 0.00, 0.06, 0.23, 0.30 in r²SCAN+rVV10, roughly, and 0.00, 0.08, 0.24, 0.31 on PET-MAD."}}, "r²SCAN+rVV10_structure": {"formula": "Sc24N69Al48Mo60", "cell_A": [[5.636, 0.0, 0.0], [-2.818, 14.715, 0.0], [2.2, 4.783, 31.323]], "only_these_atoms_are_printed": "those from 0.7 Å inside the outermost cations' planes to 3.7 Å outside", "atoms_x_y_z_A": "Mo -1.43 9.83 -2.75; Mo 0.50 14.71 -2.74; Mo -0.46 4.84 -2.69; Mo 4.32 2.37 -2.63; Mo 1.51 2.42 -2.62; Mo 3.23 7.42 -2.62; Mo 0.40 7.30 -2.58; Mo -0.44 12.28 -2.55; Mo 1.35 9.75 -2.54; Mo 2.36 12.16 -2.54; Mo 2.44 4.86 -2.54; Mo -2.35 14.71 -2.32; Al -1.84 12.99 -0.06; Al 3.85 6.52 -0.03; Al 3.74 3.25 -0.03; Al 0.95 1.68 -0.03; Al 1.01 11.40 -0.02; Sc 0.88 14.71 0.01; Al 1.06 8.15 0.03; Sc -1.81 9.81 0.04; Sc 0.91 4.85 0.08; N -2.62 14.68 0.34; N 2.99 4.91 0.48; N -0.05 12.86 0.55; N 0.26 9.77 0.58; N 0.00 6.67 0.58; N 2.85 8.01 0.60; N 2.78 11.56 0.62; N 2.73 1.79 0.62; N -0.12 3.08 0.63; Al 2.76 8.18 17.27; Al 2.86 11.49 17.38; Sc -0.01 9.85 17.40; Al 0.01 12.97 17.42; Sc 0.10 0.12 17.49; Al -0.05 6.62 17.49; N 0.92 14.54 17.52; Al 3.00 1.58 17.55; Sc 3.12 4.82 17.59; Al 0.23 3.22 17.60; N 3.75 6.76 17.79; N 3.55 9.81 17.81; N 1.03 8.18 17.98; N -1.76 12.92 18.20; N 1.15 11.52 18.22; Mo 1.82 9.62 19.60; Mo 1.71 2.27 19.72; Mo -0.02 4.79 19.76; Mo 4.53 2.34 19.76; Mo 0.87 14.64 19.83; Mo 3.67 7.06 19.87; Mo -0.10 12.06 19.92; Mo 2.59 12.19 19.94; Mo 0.84 7.23 19.96; Mo -1.88 14.50 19.98; Mo -1.26 9.63 20.00; Mo 2.68 4.71 20.17"}}, "run_times": ["r²SCAN+rVV10 relaxation of the film's bulk crystal in VASP (12 atoms): 1,844 s on 32 vCPUs (AMD EPYC).", "r²SCAN+rVV10, PBEsol, LDA, RPBE, TASK band edges of the film's bulk crystal in VASP (12 atoms): 82 s on 32 vCPUs (Intel Xeon).", "HSE06 band edges of the film's bulk crystal in VASP (12 atoms): 927 s on 32 vCPUs (AMD EPYC).", "r²SCAN+rVV10 Berry phases and PBEsol optical permittivity of the film's bulk crystal in VASP (12 atoms): 672 s on 32 vCPUs (AMD EPYC).", "r²SCAN+rVV10 relaxation of an electrode's bulk crystal in VASP (2 atoms): 164 s on 16 vCPUs (AMD EPYC).", "r²SCAN+rVV10 relaxation and single points of a molecule in VASP (2 atoms): 178 s on 16 vCPUs (AMD EPYC).", "search for an interface's structure with the learned potential PET-MAD, 4 runs (129 to 132 atoms): 511 to 781 s each on 32 vCPUs (AMD EPYC, Intel Xeon).", "first relaxation of a capacitor with the learned potential PET-MAD, 18 runs (165 to 204 atoms): 15 to 44 s each on 8 vCPUs (AMD EPYC, Intel Xeon).", "r²SCAN+rVV10 relaxation of a capacitor in VASP, with steps from PET-MAD, 21 runs (165 to 204 atoms): 1,930 to 8,889 s each on 32 vCPUs (AMD EPYC, Intel Xeon).", "r²SCAN+rVV10 single point of a capacitor in VASP, with Bader charges by critic2, 3 runs (201 to 204 atoms): 1,282 to 1,801 s each on 32 vCPUs (AMD EPYC).", "PBEsol, LDA, RPBE single points of a capacitor in VASP, 3 runs (201 to 204 atoms): 1,968 to 2,003 s each on 32 vCPUs (AMD EPYC, Intel Xeon).", "PBEsol single point of a capacitor in VASP, 3 runs (201 to 204 atoms): 1,101 to 1,176 s each on 32 vCPUs (AMD EPYC, Intel Xeon).", "r²SCAN+rVV10 single point of a capacitor with spin in VASP, 3 runs (201 to 204 atoms): 2,960 to 4,232 s each on 32 vCPUs (AMD EPYC, Intel Xeon).", "TASK single point of a capacitor in VASP, 3 runs (201 to 204 atoms): 1,762 to 3,376 s each on 32 vCPUs (AMD EPYC).", "r²SCAN+rVV10 band edges and Berry phase of a crystal that repeats the film's middle in VASP, 3 runs (12 atoms): 71 to 150 s each on 32 vCPUs (AMD EPYC)."]}